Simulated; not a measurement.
{"formula": "Y2Zn2Te", "space_group": "P-6m2", "property": "optical response and colour of a metal", "method": {"name": "r²SCAN", "program": "dft", "known_error": "In our tests on 21 metals, its reflectance near 633 nm missed the measured one by 4 percentage points in the median, but by 19 to 28 in copper, TiN and AuAl₂, and in an earlier test by 38 in VN."}, "notes": ["The spectrum is that of independent particles, without local fields or spin–orbit coupling. The free electrons' damping isn't calculated, but taken as 0.1 eV. The transitions between bands are smeared by 0.1 eV, and their lifetimes, which would smooth peaks and dips, are left out.", "A reflectance is a flat surface's at normal incidence, and the colour is that of its mirror reflection in daylight. They and ε are means over polarisations. The film is free-standing and has that mean ε, and the sunlight is AM1.5G. The sphere is far smaller than the wavelength, and a value for a range is a mean over photon energy. The dip is the lowest clear local minimum from 390 to 750 nm, and its place is only rough.", "The lowest plasmon is taken as the first energy at which ε₁ rises through zero with an ε₂ under 2, or under 5 if that zero is sharp. The strongest peak of energy loss can lie far higher. Over 8 eV ε₁ often grazes zero, so the plasmon can be many eV wide, and another zero could have counted. Its energy hasn't been tested against measurement."], "values": {"unscreened_plasma_energy_of_free_electrons_eV": 2.83, "least_unscreened_plasma_energy_over_polarisations_eV": 2.02, "polarisation_of_plasmon_and_onset": "across c", "lowest_plasmon_eV": 13.83, "interband_onset_eV": null, "reflectance_percent": {"450 nm": 31, "550 nm": 25, "633 nm": 30, "650 nm": 32}, "permittivity_at_633_nm": {"ε1": 0.9, "ε2": 6.3}, "dip_in_reflectance": {"wavelength_nm": 530, "reflectance_percent": 24}, "interband_ε2": {"0.5 eV": 53, "0.75 eV": 32, "1 eV": 28, "1.25 eV": 18, "1.5 eV": 8.9, "2 eV": 6.0, "3 eV": 9.4, "5 eV": 7.2}, "colour_CIELAB": {"L*": 59, "a*": 8, "b*": -7, "C*": 10}, "sunlight_absorbed_by_an_opaque_piece_percent": 54, "daylight_through_a_10_nm_film_percent": 58, "width_of_hyperbolic_range_eV": 0.0, "absorption_of_a_small_sphere_in_water_um2_per_um3": {"400 to 700 nm": 16, "700 to 1350 nm": 12}, "mean_interband_ε2_from_800_to_2500_nm": 26}, "structure": {"cell": {"a": 4.256, "c": 7.772}, "sites": [["Y", "2g", 0, 0, 0.241], ["Zn", "1c", "1/3", "2/3", 0], ["Zn", "1e", "2/3", "1/3", 0], ["Te", "1d", "1/3", "2/3", 0.5]], "relaxed_in": "r²SCAN", "starting_structure": "a calculated one from the Open Quantum Materials Database"}, "ground_state": {"method": "r²SCAN", "program": "dft", "energy_above_hull_meV_per_atom": 0, "magnetic_order": "none"}, "notes_on_the_results": {"notes": ["The free electrons' plasma energy is 2.83 eV (3.2 across c and 2.0 along c). The plasmon is given for light polarised across c, where the crystal conducts best. That polarisation's ε₁ first rises through zero at 1.84 eV, but with an ε₂ of 5.1 that is too damped to count as a plasmon. The lowest zero that is sharp, or has little loss, is the plasmon at 13.83 eV.", "Up to 8 eV, the mean ε₂ of the transitions between bands has local peaks of 54 at 0.5 eV and 12 at 3.3 eV. For light polarised across c, the ε₂ of the transitions between bands is already over 1 at 0.3 eV, the lowest energy that is looked at, so no onset is given. A clear window, in which it stays under 1 just above the plasmon, is looked for only where the plasmon lies under 5 eV.", "At 633 nm, by axis, ε is 1.4 + 4.2i across c and −0.21 + 11i along c. Depending on the polarisation, it reflects 23% across c and 44% along c, a contrast of 21 points.", "Between 0.5 and 5 eV, a small sphere of it in water absorbs with its most prominent peak at 1.66 eV, where its cross-section for each volume is 24 μm² per μm³ and ε is −2.0 + 5.6i for the polarisation that absorbs most. By 5 eV that cross-section has risen further, to 58. The sphere's plasmon needs ε₁ near −3.5 and a small ε₂.", "From 0.3 eV, the lowest energy that is looked at, to 1.19 eV, ε₁ is negative for one polarisation and positive for another, and that is the widest of several such stretches. But to count as hyperbolic it has to be larger in size than ε₂ in both, and no such range is 0.05 eV wide. Within that stretch it comes nearest at 0.31 eV, where ε is −44 + 81i across c and 18 + 35i along c."]}, "run_times": {"this_property": ["r²SCAN single point with independent-particle optics (5 atoms, 600 k-points, 45 empty bands, k·p interpolation between the k-points): 29 min on 4 vCPUs (AMD EPYC)."]}}